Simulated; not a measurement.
{"formula": "Ag2VO2(PO4)", "space_group": "C2/m", "property": "Seebeck coefficient against doping and temperature", "of": {"carriers": "holes"}, "method": {"name": "Boltzmann equation at a constant relaxation time, on HSE06's bands with spin–orbit coupling, as our own script fitted them to its levels and r²SCAN's", "program": "The DFT code and BoltzTraP2 26.3.1"}, "notes": ["BoltzTraP2 interpolated the bands from 177 k-points that symmetry leaves distinct, and misses further points near the edges by about 1 meV.", "Each mass is that of one parabolic band with as many holes and the same conductivity or Seebeck coefficient.", "The values without an axis are for grains of all orientations side by side. In so low a symmetry the axes are the conductivity's principal ones, which are found anew at each doping and temperature.", "While one sign of carrier conducts, the coefficient depends on how the relaxation time changes with energy, and not on its length. The second set of values has scattering in proportion to the density of states, which in doped crystals missed measurements by more, nearly always falling short, and sometimes had the wrong sign.", "Doping only moves the Fermi level in the static crystal's bands, which is crude at 10²¹ per cm³. Phonon drag and polarons are left out, and whether the crystal can be so doped or so heated isn't calculated.", "The remaining notes are on the crystal's structure and ground state.", "r²SCAN puts Cu's and Ag's filled d levels too high, so such a compound's gap is typically 0.8 to 1.5 eV too narrow, and can close."], "caution": "Some of these results are doubtful; see the notes after them.", "values": {"net_doping_per_cm3": [1e+18, 1e+19, 1e+20, 1e+21], "seebeck_coefficient_microvolt_per_K": {"300 K": [711, 513, 319, 144], "600 K": [785, 586, 388, 192], "900 K": [819, 621, 422, 224]}, "seebeck_coefficient_with_scattering_by_density_of_states_microvolt_per_K": {"300 K": [626, 429, 237, 90], "600 K": [740, 542, 345, 161], "900 K": [788, 589, 392, 198]}, "seebeck_coefficient_by_axis_microvolt_per_K": {"best conducting": {"300 K": [696, 498, 305, 156], "600 K": [800, 602, 404, 208], "900 K": [830, 632, 433, 234]}, "second": {"300 K": [704, 506, 311, 136], "600 K": [779, 581, 383, 187], "900 K": [814, 616, 418, 220]}, "third": {"300 K": [742, 544, 348, 134], "600 K": [767, 569, 370, 170], "900 K": [804, 606, 407, 211]}}, "conductivity_over_relaxation_time_1e18_per_ohm_m_s": {"300 K": [0.0047, 0.047, 0.45, 3.8], "600 K": [0.0032, 0.032, 0.32, 2.9], "900 K": [0.0024, 0.024, 0.24, 2.3]}, "conductivity_over_relaxation_time_by_axis_1e18_per_ohm_m_s": {"best conducting": {"300 K": [0.0059, 0.059, 0.57, 4.8], "600 K": [0.0041, 0.041, 0.41, 3.9], "900 K": [0.0034, 0.034, 0.34, 3.2]}, "second": {"300 K": [0.0043, 0.043, 0.42, 3.4], "600 K": [0.0028, 0.028, 0.27, 2.5], "900 K": [0.0021, 0.021, 0.21, 1.9]}, "third": {"300 K": [0.0038, 0.038, 0.38, 3.3], "600 K": [0.0027, 0.027, 0.26, 2.3], "900 K": [0.0019, 0.019, 0.19, 1.7]}}, "fermi_level_below_the_valence_band_top_eV": {"300 K": [-0.15, -0.09, -0.03, 0.05], "600 K": [-0.36, -0.24, -0.12, 0.01], "900 K": [-0.6, -0.42, -0.24, -0.05]}, "conductivity_mass_in_electron_masses": {"300 K": [6.0, 6.1, 6.2, 7.4], "600 K": [8.8, 8.8, 8.9, 9.8], "900 K": [12, 12, 12, 12]}, "seebeck_mass_in_electron_masses": {"300 K": [5.4, 5.4, 5.5, 5.7], "600 K": [4.8, 4.8, 4.8, 4.5], "900 K": [4.1, 4.1, 4.1, 3.9]}, "highest_power_factor_over_relaxation_time_1e10_W_per_m_K2_s": {"300 K": 8.0, "600 K": 11, "900 K": 11}, "doping_at_that_power_factor_per_cm3": {"300 K": 8e+20, "600 K": 1e+21, "900 K": 1e+21}, "seebeck_coefficient_at_that_power_factor_microvolt_per_K": {"300 K": 163, "600 K": 192, "900 K": 224}, "gap_of_these_bands_eV": 3.22}, "structure": {"cell": {"a": 12.331, "b": 6.251, "c": 6.332, "beta": 90.43}, "sites": [["Ag", "8j", 0.1184, 0.2443, 0.1167], ["V", "4i", 0.3838, 0, 0.4111], ["P", "4i", 0.1523, 0, 0.6488], ["O", "4i", 0.0945, 0, 0.8614], ["O", "4i", 0.2769, 0, 0.678], ["O", "4i", 0.2979, 0, 0.2153], ["O", "4i", 0.4934, 0, 0.7062], ["O", "8j", 0.1186, 0.1983, 0.519]], "relaxed_in": "r²SCAN", "starting_structure": "a measured one from the Crystallography Open Database"}, "ground_state": {"method": "r²SCAN", "program": "dft", "energy_above_hull_meV_per_atom": 0, "magnetic_order": "none"}, "notes_on_the_results": {"notes": ["The holes are so heavy that they may hop rather than move in bands, which the calculation assumes.", "The bands are r²SCAN's, corrected by a fit to HSE06's own levels at 38 k-points. Near the edges the fit misses a point that is left out of it by about 6 meV, on average.", "The bands have a gap of 3.22 eV, against a gap of 1.95 eV in r²SCAN with spin–orbit coupling.", "Within 0.3 eV of their top, the valence bands have maxima at the zone-boundary point k = (1, 0, 0) (one valley) and at Γ (one valley, 0.25 eV lower). Here k is in the reciprocal axes of the conventional cell. Valleys with a barrier of under 15 meV between them count as one.", "The highest power factor is sought among the dopings of 10¹⁷ to 10²¹ per cm³ that give the coefficient the carriers' own sign, and leave the Fermi level within 0.5 eV of the gap. At 600 and 900 K it is still rising at one of those limits."], "on_the_method": {"known_error": "In our only tests with gaps over 1 eV in r²SCAN, on three oxides and TiCoSb, whose gaps reach 2.2 eV, it fell short of all 14 measured coefficients, typically by a third."}}, "run_times": {"this_property": ["r²SCAN+SOC single point with band energies, 5 runs (20 atoms, 36 k-points): from 19 s (bands at 8 k-points) to 70 s (bands at 82 k-points) on 16 vCPUs (AMD EPYC), summing to 3.2 min.", "Gaussian-process model of a hybrid's correction to the bands, 3 runs: 2 s each on 4 vCPUs, summing to 6 s.", "HSE06+SOC single point with band energies, 3 runs (20 atoms, 18 k-points, light settings): from 77 s (bands at 9 k-points) to 2.2 min (bands at 12 k-points) on 32 vCPUs (AMD EPYC), summing to 5.2 min.", "BoltzTraP2, band interpolation and Boltzmann transport (20 atoms, 19 bands, 177 irreducible k-points): 6 s on 4 vCPUs (AMD EPYC).", "BoltzTraP2, band interpolation and search for valleys (20 atoms, 19 bands, 177 irreducible k-points): 2 s on 4 vCPUs (AMD EPYC).", "Together these used 3.6 vCPU-hours."]}}